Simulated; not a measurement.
{"formula": "ZnCr2Se4", "space_group": "Fd-3m", "property": "surface energy and band edges", "of": {"face": "(1 1 0)", "terminations": ["Se, with Cr at 0.14 Å beneath it as cut", "ZnCrSe2, with Se at 1.72 Å beneath it as cut"]}, "method": {"name": "r²SCAN on a slab", "program": "dft"}, "notes": ["Those differ slightly, which adds to the error of any difference between the runs, and can by itself fail a check.", "The cut breaks 10.2 Cr–Se (2.54 Å) and 2.5 Zn–Se (2.45 Å) bonds per nm², for the two new faces together.", "The slab's two sides differ, so its energy and stress are their means, and any pair of numbers is in the order of the terminations.", "The slab is bare and stoichiometric. A learned potential (PET-OMat) chose its cut.", "The remaining notes are on the crystal's structure and ground state.", "r²SCAN can choose the wrong magnetic order, or give one to a crystal that really has none."], "caution": "Some of these results are doubtful; see the notes after them.", "structure": {"origin_choice": 2, "cell": {"a": 10.536}, "sites": [["Zn", "8a", 0.125, 0.125, 0.125], ["Cr", "16d", 0.5, 0.5, 0.5], ["Se", "32e", 0.2594, 0.2594, 0.2594]], "relaxed_in": "r²SCAN", "starting_structure": "a calculated one from the Materials Project", "slab": {"atoms": 70, "thickness_A": 18.6, "surface_cell": {"a": 7.45, "b": 10.54, "gamma": 90.0}}}, "values": {"mean_surface_energy_J_per_m2": null, "ionisation_energy_eV": null, "electron_affinity_eV": null}, "ground_state": {"method": "r²SCAN", "program": "dft", "energy_above_hull_meV_per_atom": 0, "magnetic_order": "ferromagnetic"}, "notes_on_the_results": {"notes": ["As cut, the slab has an electric field inside, from a polar cut or from charge that passes between its sides, and it wasn't relaxed. Another termination of this face needn't have one. Such a field tilts a slab's levels, and makes its energy depend on its thickness. So its figures are unreliable, and none is given as a value.", "The remaining notes are on the crystal's structure and ground state.", "The gap depends on the magnetic order: on the k-points of the final runs in r²SCAN, an order with opposed spins at +9.0 meV per Cr has a gap about 0.4 eV wider than the given order's.", "Without a U, the gap in r²SCAN of a compound with moments on an open d shell can be several times too narrow."], "on_the_method": {"known_error": "None applies, since it gives no value."}}, "run_times": {"this_property": ["The learned potential PET-OMat, first guess at the structure, which DFT may not use (14 atoms): 10 s on 4 vCPUs (AMD EPYC).", "The learned potential PET-OMat, screening and relaxations of candidate slabs, 4 runs: from 62 s (at most 96 atoms, 1 face) to 3.3 min (at most 96 atoms, 7 faces) on 16 vCPUs, summing to 7.3 min.", "r²SCAN single point, 24 runs (spin-polarised): from 34 s (28 atoms, 56 k-points) to 11 min (70 atoms, 48 k-points, cell with vacuum) on 16 vCPUs (AMD EPYC), summing to 84 min.", "r²SCAN single point, 3 runs (14 atoms, spin-polarised): from 58 s (96 k-points) to 90 s (120 k-points) on 4 vCPUs (AMD EPYC), summing to 3.5 min.", "r²SCAN single point (84 atoms, 32 k-points, spin-polarised, cell with vacuum): 9.4 min on 32 vCPUs (AMD EPYC).", "r²SCAN relaxation in a fixed cell, 8 runs (spin-polarised, cell with vacuum): from 1.8 min (56 atoms, 15 k-points, 2 steps) to 7.1 min (70 atoms, 20 k-points, 5 steps) on 16 vCPUs (AMD EPYC), summing to 30 min.", "r²SCAN single point with band energies (84 atoms, 8 k-points, bands at 14 k-points, spin-polarised, cell with vacuum): 10 min on 16 vCPUs (AMD EPYC).", "r²SCAN single point with band energies, 2 runs (14 atoms, bands at 1 k-point, spin-polarised): 14 s (3×3×3 k-mesh) and 20 s (4×4×4 k-mesh) on 4 vCPUs (AMD EPYC).", "HSE06 single point with band energies (14 atoms, 3×3×3 k-mesh, bands at 4 k-points, spin-polarised): 37 s on 16 vCPUs (AMD EPYC).", "PBEsol+U single point, 6 runs (14 atoms, 2×2×2 k-mesh, spin-polarised): 7 to 12 s each on 4 vCPUs (AMD EPYC), summing to 57 s.", "PBEsol+U search for the lowest filling of the orbitals (14 atoms, 2×2×2 k-mesh, spin-polarised, light settings): 6 s on 4 vCPUs (AMD EPYC).", "HSE06 single point with band energies (14 atoms, 3×3×3 k-mesh, bands at 4 k-points, spin-polarised): 2.4 min on 16 vCPUs (AMD EPYC).", "HSE06 single point, out of memory (56 atoms, 6 k-points, spin-polarised, cell with vacuum): 41 s on 32 vCPUs (AMD EPYC).", "HSE06 single point, unfinished (56 atoms, 6 k-points, spin-polarised, cell with vacuum): 5.0 h on 32 vCPUs (AMD EPYC).", "HSE06 single point (42 atoms, 6 k-points, spin-polarised, cell with vacuum): 76 min on 32 vCPUs (AMD EPYC).", "Together these used 242 vCPU-hours.", "These runs were for 6 cuts of its faces together."]}}